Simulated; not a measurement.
{"film": "ZrAl3", "face": "D0₂₃-ZrAl₃(110)", "precursor": "Zr(CH3O)(MeCp)2(CH3)", "co_reactants": ["Al(C2H5)3"], "abbreviations": {"MeCpH": "1-methylcyclopentadiene, C6H8", "MeCp": "methylcyclopentadienyl, C6H7"}, "about": "A calculated cycle of thermal atomic layer deposition (ALD), in growth on one face of the film itself, so it says nothing of nucleation on another material. Its values are calculated, and use a measurement only where they say so. The precursor and the process may never have been tried, and volatility wasn't calculated. * marks an adsorbed species, (g) a gas and (s) a solid. Formulas show which atoms are joined, and no multiple bonds.", "caveat": "In rev-vdW-DF2's tests of this slab with Cl, CO and an adatom, a finer k-mesh than the energies' moved an energy of adsorption by up to 0.03 eV (1.9%), a wider cell (where the site was the same) by 0.01 eV (0.7%), and more held layers by 0.05 eV (3.6%), where the percentages are of those energies' mean size. The film is taken to be this form of the crystal, though it may grow in another, or be amorphous.", "series": ["Thermal ALD on D0₂₃-ZrAl₃(110) with Al(C2H5)3, in which the metal's precursor changes", "Thermal ALD on D0₂₃-ZrAl₃(110) from Zr(CH3O)(MeCp)2(CH3), in which the co-reactant changes", "Thermal ALD from Zr(CH3O)(MeCp)2(CH3) and Al(C2H5)3, in which the film or its face changes"], "conditions": "Zr(CH3O)(MeCp)2(CH3) at 10 Pa for 2 s, then Al(C2H5)3 at 100 Pa for 10 s, each followed by 5 s in vacuum. Single Al(C2H5)3 units are in equilibrium with larger molecules, which are taken to land as such units with no barrier.", "method": {"slab": "The slab was cut from the crystal at rev-vdW-DF2's lattice (a = 4.007, c = 17.296 Å), and is 8.6 Å thick, with its lowest 57% of atoms held and Al outermost. In rev-vdW-DF2 it had the lowest surface energy of 26 endings of 5 low-index faces that aren't polar, each in its smallest cell, at chemical potentials midway between those of the film's equilibria with its two neighbouring solids.", "dft": "Plane-wave PAW DFT in our DFT code. Each adsorbed fragment and each step was calculated alone on a slab about 11 to 14 Å wide. Learned potentials proposed poses and paths, and rev-vdW-DF2 gave the structures and the adsorbates' harmonic vibrations. r²SCAN+rVV10, optB88-vdW and RPBE are single points on those. optB88-vdW is close kin to rev-vdW-DF2, so their agreement shows little. RPBE has no dispersion, and can leave a molecule unbound on those structures, which acts as a false barrier to its landing, so its kinetics means little for bulky precursors.", "network": "The steps were listed by rule: the loss of each ligand, the scissions of small fragments, chosen transfers of H and of ligands, and the ways to volatile products. A step outside that list may be faster. A metal complex or silane that any of our cycles doses is taken only in the pose in which it lands, even where a step makes it on the face. Some have a form that is lower by 0.2 to about 2 eV, so such a step can be far too slow. A larger ligand breaks down only by the one or two routes that a rough search with the learned potential PET-MAD found easiest, and takes H in one order. That choice matters: for one Ru precursor, adding other cycles' carbon fragments cut the growth 7 to 600 times, and the precursor's own deposition thousands of times. The co-reactant by itself runs on all this cycle's steps, which depend on the precursor's ligands, so its own deposit, and whether growth counts as self-limited, can differ greatly between cycles on one face.", "rates": "Harmonic transition-state theory, on the adsorbates' own modes less a saddle's lowest, with those under 50 cm⁻¹ raised to that, and ideal gases with their full entropy. There's no tunnelling, and equivalent paths count once. Diffusion and a molecule's landing in its adsorbed state are assumed to have no barrier. An atom joins or leaves a solid, with no barrier, as a bare adatom. On a flat face a lone one usually lies well above the solid, so the last ligand may leave more easily at a real step or island. A metal atom can also do so with one of the face's O, as at a kink, and in a further run with one halogen. Either can give etching, which may or may not be real. Where DFT's layers of a compound film's own elements, or of Al or Zn, gather into islands, atoms also pass straight between those and the solids, which can speed etching as well as growth, though a step's values are a lone adatom's. Other atoms first have to leave theirs.", "simulation": "Our own mean-field rate equations, with 15 sites a nm² and nothing fitted to measurements, ran from the clean face for up to 100 cycles. Residues can go on building up for thousands, so even a growth that isn't marked as still changing may later fall, or stop. By-products never return, one with a metal, Si or B but no C or H leaves no faster than its vapour pressure in that functional allows (where it isn't also a reactant, and the calculated solids and 100 Pa of O2 can make it up; RPBE's is often many powers of ten above the others', and can give false etching), and the face keeps its structure. In a cycle, residues stay on top and block the face, and a solid that their chemical potentials favour is only noted. The precursor was also run by itself, on the steps that all its cycles on this face share, and once more with its metal's carbides, nitrides, oxides and phosphides free to grow and one atomic layer of the film within reach. Any carbon of its own can also become graphite, with no barrier, in a third such run, and in no other. In those three its own O, and its N except on a nitride, are crowded as its other fragments are. No other solid has a surface of its own, so the model can miss the growth of an oxide that ends a real window. The cycles ended sooner only where they repeated exactly, or were very slow to integrate. Any others are marked as still changing if their deposit varied by over 5% plus 0.005 atoms a nm² in the last 30, unless they swing. A swing's mean can depend on the time steps. The metal and each calculated compound of the film's two elements can grow, with no barrier to nucleation or to mixing, though a bare metal atom reaches a compound only through its pure solid, and one atomic layer of the earlier film can react in each cycle, or in the whole of a reactant's run by itself. Many windows rest on that depth. Bare foreign adatoms that are under 1e-20 a site name no solid, unless the face also holds islands of them, or bare carbon chains.", "crowding": "A fragment's binding weakens as in DFT's layers of it, or of one with the same two or more atoms other than H, and steeply beyond the densest, which a small cell can make too sharp for a large ligand. Any other, and NH3, is raised by the layer's spreading pressure times its van der Waals footprint, and if it's volatile by at most its binding. Any attraction in DFT's layers is left out, unless single atoms gather into islands. A gas with a calculated vapour pressure counts as volatile above 1e-4 Pa, a sharp switch that can itself start or stop the growth. Only this cycle's own layers lend their curves, so another cycle on this face may crowd the same fragment differently. A molecule that may lie on top of the layer takes almost no room, so one that evaporates slowly can pile up past a layer. A metal complex's saddle is raised as its reactants are, and any other by the mean of its two sides. There are no hydrogen bonds between unlike species, so NH3 and H2O are hindered too much. In 5678 of our rev-vdW-DF2 calculations of a fragment or a saddle in a layer of another, made after this rule was chosen, the mean rise was 0.52 eV, and 0.80 eV by this rule, whose mean error was 0.50 eV (77% of the rises' mean size). 40% of those layers were of O, CO, Cl or F, and 75% on pure metals. A full layer can jam, since a step's products need their whole size in it, which can give a false lack of growth. Growth can be very sensitive to those sizes: making one residue 7% smaller cut one cycle's a hundredfold, and giving fragments that differ only in H their own sizes, in place of one, moved some onsets by over 200 K, in several functionals alike. The model also assumes that H crowds only H, that bare metal atoms crowd only each other, that a co-reactant's own O, N, halogen, Si, B, Al or Zn species crowd only each other (but for O beside a halide or oxide precursor), and that all the rest crowd each other. In DFT's layers those groups do crowd each other. The assumption stands in for a real layer's defects and for reactions on top of it, so the groups' amounts can add up to more than a real face holds. One further run has a single group. Where a layer was calculated in two cells, and its lone fragment binds more strongly in the wider one than in the narrower, that gain is left out, as is any smaller repulsion."}, "checks_against_measurements": ["This model missed our pass mark against published processes (70% of each outcome right, and temperatures within 50 K, better than guessing their median and 75% in order). So did an earlier version, whose cases guided its changes. It ran at its own doses, on flat faces, and is fitted to no case, but wasn't built blind to any. Growth counted, self-limited or not, at any temperature that the paper tried, unless one foreign solid stayed favoured. The figures are rev-vdW-DF2's. Its new cases are too few for a pass. Of 6 processes that grew the metal, it grew it in 3, but all of those are just old cases with one more dose. In 6 that grew an oxide or a nitride, it grew no metal, but nothing else either. For 7 precursors, its temperatures of decomposition were a mean 219 K from the published ones (42% of the absolute temperature; +162 K with its sign), or 120 K (23%; +40 K) if their carbon can become graphite, against 85 K for guessing their median. Many of the published ones are only upper bounds, and one is disputed. On the old cases, which are no test of the changes, it grew the metal in 19 of the 24 that did (RPBE in 4, and rev-vdW-DF2 in 2 if every adsorbate crowds every other), and wrongly in 3 of the 11 that didn't. It was off by 78 K (16%; +58 K) in 18 lowest reported temperatures of growth, against 47 K for guessing, and by 267 K (50%; +255 K) in 8 of decomposition, or 126 K (24%; +37 K) with graphite, against 86 K. Temperatures outside 50 to 650 °C count as those ends, and without graphite 9 of the 15 precursors didn't decompose below 650 °C. Most of the processes that grew the metal burn the ligands of Ru, Rh or Ir, and none confirms the model's growth from a chloride, or of a silicide or an aluminide.", "The model also missed our pass mark on published processes for Co, Cu, Ni, Pt, W and four nitrides, with no silicide or aluminide among them. They were listed beforehand, but the model was then changed after runs on closely related cycles, and a few weren't calculated. In rev-vdW-DF2 it grew the metal in 13 of 15 that did (7 if every adsorbate crowds every other, and 4 in RPBE), though two of those were only a Cu precursor's own decomposition. The count stayed at 13 until more of nitrogen's steps were added, which made it 14, but that came after these results had been seen, so the gain is no test. It grew the metal in just 2 of 12 more that had been set aside as poorer tests. It grew a conducting nitride in 2 of 10 that did, and only from 450 °C. Of 28 that gave an oxide, another nitride or nothing, it wrongly grew the conductor in 11 (4 with that crowding), and nothing in 14. With O₂ or O₃ as the only co-reactant, all 12 processes of Co, Cu, Ni and W really gave oxides, but it gave the metal in 7. It was off by a mean 122 K (23% of the absolute temperature; +89 K with its sign) in 11 lowest reported temperatures of growth, most of all on the nitrides, against 79 K for guessing their median. In 11 temperatures of decomposition, many only bounds and none on Cu or Ni, it was off by 264 K (51%; +264 K), or 135 K (26%; +84 K) with graphite, against 66 K. Those figures count as 650 °C the 2 that didn't grow below that, and the 7 that didn't decompose (1 with graphite).", "Against the tabulated enthalpies of 26 whole reactions of 12 precursors (halides, carbonyls and RuO₄), for each molecule of precursor, the mean absolute error was 1.57 eV (47% of the mean size) in rev-vdW-DF2, 1.59 (47%) in r²SCAN+rVV10, 1.94 (57%) in optB88-vdW and 1.76 (52%) in RPBE. Every one was too far uphill in every method, so the methods' spread doesn't show this error. VASP repeated three of them in all but RPBE, and was a further 0.05 to 0.36 eV uphill (2% to 13% of the error). In rev-vdW-DF2, 93 differences between them of over 0.3 eV (5.1 on average) were 15% off, and 95% had the right sign. So rev-vdW-DF2 missed our pass mark (0.5 eV and 15%). For 3 that burn two precursors' ligands, the mean absolute error was 5.53 eV (8.9% of the mean size) in rev-vdW-DF2, 4.46 (7.1%) in r²SCAN+rVV10, 5.67 (9.1%) in optB88-vdW and 4.88 (7.8%) in RPBE. So rev-vdW-DF2 missed our pass mark (the same).", "Against 15 barriers of small molecules on Ru, Rh, Ir and NiAl, derived from measurements (three are those of functionals that match molecular beams, one of them RPBE), the mean absolute error was 0.41 eV (46% of the mean size) in rev-vdW-DF2, 0.50 (55%) in r²SCAN+rVV10, 0.35 (39%) in optB88-vdW and 0.16 (18%) in RPBE. On average rev-vdW-DF2 put the 7 from the gas 0.56 eV (77%) too low, the 5 splittings on the surface 0.29 eV (31%) too low and the 3 recombinations 0.28 eV (22%) too high. In rev-vdW-DF2, 29 differences between them of over 0.2 eV (0.87 on average) were 58% off, and 86% had the right sign. So rev-vdW-DF2 missed our pass mark (0.2 eV and 25%, with differences under 50% off and 85% right in sign). RPBE met it. Trends between faces are barely tested. No measured case had a halogen, a precursor or a large ligand, or was on Mo or a silicide.", "Against 9 binding energies of H, O and small molecules on Ru, Rh and Ir, derived from measurements, the mean absolute error was 0.33 eV (29% of the mean size) in rev-vdW-DF2, 0.49 (43%) in r²SCAN+rVV10, 0.33 (29%) in optB88-vdW and 0.29 (25%) in RPBE. In rev-vdW-DF2, all of them were too strong. RPBE's error is mostly that of NH₃ and two alkanes, which it binds too weakly or not at all. In rev-vdW-DF2, 7 differences between them of over 0.2 eV (0.61 on average) were 25% off, and 100% had the right sign. So rev-vdW-DF2 missed our pass mark (0.2 eV and 25%, with differences under 50% off and 85% right in sign). Trends between faces are barely tested. No measured case had a halogen, a precursor or a large ligand, or was on Mo or a compound."], "this_network": {"fragments": 86, "steps": {"with a saddle": 127, "with no saddle on their lowest proposed path": 6, "with an estimated top": 3, "dropped, since a fragment of theirs falls apart by itself": 2}, "layers": 15}, "how_steps_are_given": "Each functional's list is the reaction energy and the barrier (electronic, in eV), and log10 of the rate constant per second at 200, 300 and 400 °C. All are for the bare face, and count from reactants that lie apart, so crowding changes them. A rate is the constant times each reactant's coverage, and a landing's is for one site at its dose's pressure. The bonds and the prefactor are rev-vdW-DF2's, and the prefactor goes with the electronic barrier at 300 °C. The lists of fastest steps rank only scissions, chosen transfers and desorption, and not additions or most other reverse steps, which may be faster.", "cycle": {"simulation": "rev-vdW-DF2's at 400 °C", "outcome": "no growth of ZrAl3, with solid C favoured", "route": "A closed route for one unit of film, which doesn't run at any useful rate. It's pieced together from the commonest steps in any of that simulation's cycles, with a preference for taking up a co-reactant and for ordinary by-products.", "net": {"reaction": "Zr(CH3O)(MeCp)2(CH3)(g) + 3 Al(C2H5)3(g) → ZrAl3(s) + 2 cyclo[C(CH2)CHCHCHCH](g) + 9 C2H4(g) + CO(g) + 13/2 H2(g) + CH4(g)", "electronic energy, and free energy at 200, 300 and 400 °C with each gas at 1 bar, in eV": {"rev-vdW-DF2": [13.24, 1.73, -0.28, -2.27], "r²SCAN+rVV10": [14.82, 3.31, 1.3, -0.69], "optB88-vdW": [13.51, 2.0, 0.0, -1.99], "RPBE": [11.06, -0.45, -2.45, -4.44]}, "agreement": "The functionals disagree on the sign at 300 °C, where they differ by up to 3.75 eV, or 372% of its mean size."}, "doses": [{"dose": "Zr(CH3O)(MeCp)2(CH3)", "sum": "Zr(CH3O)(MeCp)2(CH3)(g) + 3 Al* → ZrAl3(s) + 2 cyclo[C(CH2)CHCHCHCH](g) + 2 H2(g) + CH4(g) + 1/2 C2* + O*", "steps": [{"step": "Zr(CH3O)(MeCp)2(CH3)(g) → Zr(CH3O)(MeCp)2(CH3)*", "rev-vdW-DF2": [-1.31, 0.0, 3.7, 3.6, 3.6], "r²SCAN+rVV10": [-1.42, 0.0, 3.7, 3.6, 3.6], "optB88-vdW": [-1.47, 0.0, 3.7, 3.6, 3.6], "RPBE": [0.22, 0.22, -6.5, -5.9, -5.4]}, {"step": "Zr(CH3O)(MeCp)2(CH3)* → Zr(CH3O)(MeCp)2* + CH3*", "rev-vdW-DF2": [-0.73, 0.44, 8.7, 9.4, 10.0], "r²SCAN+rVV10": [-0.66, 0.48, 8.2, 9.0, 9.6], "optB88-vdW": [-0.71, 0.47, 8.3, 9.2, 9.8], "RPBE": [-0.73, 0.58, 7.1, 8.2, 8.9], "bonds_at_the_saddle": "Zr–C 3.28 Å", "log10_prefactor": 13.3}, {"step": "Zr(CH3O)(MeCp)2* → Zr(CH3O)(MeCp)* + (MeCp)*", "note": "Its lowest proposed path had no saddle. Any further barrier is the height of a pose on that path over the lowest one.", "rev-vdW-DF2": [-0.26, 0.59, 8.0, 9.1, 9.9], "r²SCAN+rVV10": [-0.3, 0.57, 8.2, 9.3, 10.1], "optB88-vdW": [-0.16, 0.71, 6.7, 8.1, 9.0], "RPBE": [-0.29, 0.88, 4.9, 6.5, 7.7], "log10_prefactor": 14.3}, {"step": "Zr(CH3O)(MeCp)* → Zr(MeCp)* + CH3O*", "rev-vdW-DF2": [-0.09, 0.82, 4.3, 5.8, 6.9], "r²SCAN+rVV10": [-0.08, 0.93, 3.1, 4.8, 6.0], "optB88-vdW": [-0.08, 0.83, 4.2, 5.7, 6.8], "RPBE": [-0.27, 0.74, 5.1, 6.5, 7.5], "bonds_at_the_saddle": "Zr–O 3.01 Å", "log10_prefactor": 13.0}, {"step": "Zr(MeCp)* → Zr(cyclo[C(CH2)CHCHCHCH])* + H*", "rev-vdW-DF2": [0.27, 0.93, 3.8, 5.2, 6.3], "r²SCAN+rVV10": [0.26, 1.0, 3.0, 4.6, 5.7], "optB88-vdW": [0.31, 1.0, 3.0, 4.6, 5.8], "RPBE": [0.44, 1.11, 1.8, 3.7, 4.9], "bonds_at_the_saddle": "C–H 1.66 Å", "log10_prefactor": 13.4}, {"step": "Zr(cyclo[C(CH2)CHCHCHCH])* → Zr* + cyclo[C(CH2)CHCHCHCH]*", "rev-vdW-DF2": [1.98, 2.56, -13.9, -9.3, -6.0], "r²SCAN+rVV10": [2.1, 2.77, -16.2, -11.2, -7.6], "optB88-vdW": [1.94, 2.48, -13.1, -8.6, -5.4], "RPBE": [2.01, 2.68, -15.2, -10.3, -6.9], "bonds_at_the_saddle": "Zr–C 3.39 Å", "log10_prefactor": 13.2}, {"step": "(MeCp)* → cyclo[C(CH2)CHCHCHCH]* + H*", "rev-vdW-DF2": [0.3, 1.28, 0.4, 2.4, 3.9], "r²SCAN+rVV10": [0.33, 1.39, -0.8, 1.5, 3.1], "optB88-vdW": [0.32, 1.3, 0.2, 2.3, 3.7], "RPBE": [0.45, 1.47, -1.6, 0.8, 2.5], "bonds_at_the_saddle": "C–H 1.76 Å", "log10_prefactor": 13.7}, {"step": "cyclo[C(CH2)CHCHCHCH]* → cyclo[C(CH2)CHCHCHCH](g)", "times": "2", "rev-vdW-DF2": [1.98, 1.98, -3.5, 0.1, 2.5], "r²SCAN+rVV10": [2.1, 2.1, -4.8, -1.0, 1.6], "optB88-vdW": [1.96, 1.96, -3.3, 0.2, 2.7], "RPBE": [0.99, 0.99, 7.0, 8.7, 9.9], "log10_prefactor": 17.4}, {"step": "CH3O* → CH3* + O*", "rev-vdW-DF2": [-0.94, 1.37, 0.2, 2.6, 4.4], "r²SCAN+rVV10": [-0.96, 1.4, 0.0, 2.4, 4.2], "optB88-vdW": [-1.06, 1.27, 1.3, 3.5, 5.1], "RPBE": [-0.88, 1.46, -0.7, 1.9, 3.7], "bonds_at_the_saddle": "C–O 2.11 Å", "log10_prefactor": 14.7}, {"step": "CH3* → CH2* + H*", "rev-vdW-DF2": [-0.19, 1.27, -0.1, 2.0, 3.5], "r²SCAN+rVV10": [-0.21, 1.28, -0.2, 1.9, 3.4], "optB88-vdW": [-0.19, 1.35, -0.9, 1.3, 2.9], "RPBE": [-0.04, 1.44, -1.8, 0.6, 2.3], "bonds_at_the_saddle": "C–H 1.62 Å", "log10_prefactor": 13.2}, {"step": "CH2* → CH* + H*", "rev-vdW-DF2": [0.4, 1.18, 2.0, 3.9, 5.3], "r²SCAN+rVV10": [0.32, 1.28, 0.9, 3.1, 4.6], "optB88-vdW": [0.4, 1.22, 1.6, 3.6, 5.0], "RPBE": [0.58, 1.36, 0.1, 2.4, 4.0], "bonds_at_the_saddle": "C–H 1.75 Å", "log10_prefactor": 14.3}, {"step": "2 CH* → C2H2*", "times": "1/2", "rev-vdW-DF2": [-0.13, 0.97, 2.0, 3.8, 5.0], "r²SCAN+rVV10": [-0.02, 1.27, -1.2, 1.1, 2.8], "optB88-vdW": [-0.02, 1.03, 1.3, 3.3, 4.6], "RPBE": [-0.18, 0.96, 2.1, 3.9, 5.1], "bonds_at_the_saddle": "C–C 2.19 Å", "log10_prefactor": 12.3}, {"step": "C2H2* → CHC* + H*", "times": "1/2", "rev-vdW-DF2": [0.8, 1.63, -2.1, 0.7, 2.7], "r²SCAN+rVV10": [0.99, 1.89, -4.8, -1.6, 0.7], "optB88-vdW": [0.78, 1.61, -1.8, 0.9, 2.8], "RPBE": [0.84, 1.67, -2.4, 0.4, 2.4], "bonds_at_the_saddle": "C–H 1.92 Å", "log10_prefactor": 15.1}, {"step": "CHC* → C2* + H*", "times": "1/2", "rev-vdW-DF2": [0.36, 0.9, 5.0, 6.5, 7.5], "r²SCAN+rVV10": [0.37, 0.98, 4.1, 5.8, 6.9], "optB88-vdW": [0.32, 0.86, 5.4, 6.8, 7.8], "RPBE": [0.36, 0.92, 4.8, 6.3, 7.4], "bonds_at_the_saddle": "C–H 1.86 Å", "log10_prefactor": 14.4}, {"step": "CH3* + H* → CH4*", "rev-vdW-DF2": [-0.12, 1.27, -0.3, 2.1, 3.7], "r²SCAN+rVV10": [-0.12, 1.31, -0.6, 1.8, 3.5], "optB88-vdW": [-0.11, 1.34, -1.0, 1.5, 3.3], "RPBE": [-0.3, 1.25, -0.1, 2.3, 3.9], "bonds_at_the_saddle": "C–H 1.52 Å", "log10_prefactor": 13.3}, {"step": "CH4* → CH4(g)", "rev-vdW-DF2": [0.13, 0.13, 11.3, 11.4, 11.4], "r²SCAN+rVV10": [0.13, 0.13, 11.3, 11.4, 11.4], "optB88-vdW": [0.16, 0.16, 11.0, 11.1, 11.1], "RPBE": [-0.04, 0.0, 13.0, 12.9, 12.7], "log10_prefactor": 12.5}, {"step": "2 H* → H2*", "times": "2", "note": "Its top is the highest of several saddles.", "rev-vdW-DF2": [0.5, 1.0, 2.9, 4.7, 6.0], "r²SCAN+rVV10": [0.6, 1.1, 1.8, 3.8, 5.2], "optB88-vdW": [0.48, 1.07, 2.1, 4.1, 5.5], "RPBE": [0.38, 1.03, 2.6, 4.5, 5.8], "bonds_at_the_saddle": "H–H 1.08 Å", "log10_prefactor": 13.5}, {"step": "H2* → H2(g)", "times": "2", "rev-vdW-DF2": [0.06, 0.06, 11.4, 11.4, 11.3], "r²SCAN+rVV10": [0.05, 0.05, 11.5, 11.4, 11.4], "optB88-vdW": [0.07, 0.07, 11.3, 11.3, 11.2], "RPBE": [-0.01, 0.0, 12.1, 11.9, 11.8], "log10_prefactor": 11.9}, {"step": "Zr* → Zr(s)", "reaction_energy_eV": {"rev-vdW-DF2": -0.55, "r²SCAN+rVV10": -0.43, "optB88-vdW": -0.56, "RPBE": -0.34}}, {"step": "1/3 Zr(s) + Al* → 1/3 ZrAl3(s)", "times": "3", "reaction_energy_eV": {"rev-vdW-DF2": -0.68, "r²SCAN+rVV10": -0.76, "optB88-vdW": -0.66, "RPBE": -0.64}}]}, {"dose": "Al(C2H5)3", "sum": "3 Al(C2H5)3(g) + 1/2 C2* + O* → 3 Al* + 9 C2H4(g) + CO(g) + 9/2 H2(g)", "steps": [{"step": "Al(C2H5)3(g) → Al(C2H5)3*", "times": "3", "rev-vdW-DF2": [-1.38, 0.0, 4.9, 4.8, 4.8], "r²SCAN+rVV10": [-1.54, 0.0, 4.9, 4.8, 4.8], "optB88-vdW": [-1.34, 0.0, 4.9, 4.8, 4.8], "RPBE": [-0.04, 0.0, -1.2, -1.1, -1.0]}, {"step": "Al(C2H5)3* → Al(C2H5)* + 2 C2H5*, with no saddle by assumption", "times": "3", "note": "Many starts of Al(C2H5)3* fell apart as they relaxed on the learned potential PET-MAD, so the simulation lets it split and rejoin with no saddle, beside any path that has one. DFT didn't test that.", "reaction_energy_eV": {"rev-vdW-DF2": -0.28, "r²SCAN+rVV10": -0.22, "optB88-vdW": -0.3, "RPBE": -0.72}}, {"step": "Al(C2H5)* → Al* + C2H5*", "times": "3", "rev-vdW-DF2": [0.11, 0.77, 4.6, 6.0, 7.0], "r²SCAN+rVV10": [0.21, 0.85, 3.7, 5.2, 6.3], "optB88-vdW": [0.09, 0.79, 4.4, 5.8, 6.8], "RPBE": [0.19, 0.9, 3.2, 4.8, 6.0], "bonds_at_the_saddle": "Al–C 2.36 Å", "log10_prefactor": 12.8}, {"step": "C2H5* → C2H4* + H*", "times": "9", "rev-vdW-DF2": [0.09, 1.21, 1.1, 3.1, 4.6], "r²SCAN+rVV10": [0.12, 1.26, 0.6, 2.7, 4.2], "optB88-vdW": [0.08, 1.28, 0.4, 2.6, 4.1], "RPBE": [0.23, 1.35, -0.3, 1.9, 3.5], "bonds_at_the_saddle": "C–H 1.65 Å", "log10_prefactor": 13.8}, {"step": "C2H4* → C2H4(g)", "times": "9", "rev-vdW-DF2": [1.03, 1.03, 6.1, 7.9, 9.1], "r²SCAN+rVV10": [1.08, 1.08, 5.6, 7.5, 8.8], "optB88-vdW": [1.08, 1.08, 5.6, 7.5, 8.8], "RPBE": [0.55, 0.55, 11.2, 12.1, 12.8], "log10_prefactor": 17.0}, {"step": "C2* → 2 C*", "times": "1/2", "rev-vdW-DF2": [0.29, 1.58, -3.4, -0.6, 1.4], "r²SCAN+rVV10": [0.22, 1.71, -4.9, -1.8, 0.4], "optB88-vdW": [0.17, 1.54, -3.0, -0.2, 1.7], "RPBE": [0.49, 1.7, -4.8, -1.7, 0.5], "bonds_at_the_saddle": "C–C 2.37 Å", "log10_prefactor": 13.3}, {"step": "C* + O* → CO*", "note": "Its lowest proposed path had no saddle. Any further barrier is the height of a pose on that path over the lowest one.", "rev-vdW-DF2": [1.55, 1.91, -7.2, -3.6, -1.0], "r²SCAN+rVV10": [1.75, 2.09, -9.1, -5.2, -2.4], "optB88-vdW": [1.76, 2.06, -8.8, -4.9, -2.1], "RPBE": [1.1, 1.78, -5.8, -2.4, 0.0], "log10_prefactor": 13.2}, {"step": "CO* → CO(g)", "rev-vdW-DF2": [1.08, 1.08, 4.8, 6.6, 7.9], "r²SCAN+rVV10": [1.06, 1.06, 5.0, 6.8, 8.1], "optB88-vdW": [1.03, 1.03, 5.3, 7.0, 8.3], "RPBE": [0.66, 0.66, 9.3, 10.3, 11.1], "log10_prefactor": 16.1}, {"step": "2 H* → H2*", "times": "9/2", "values": "as above"}, {"step": "H2* → H2(g)", "times": "9/2", "values": "as above"}]}]}, "competing_reactions": {"fastest_steps_of_each_reactant_and_ligand": {"Zr(CH3O)(MeCp)2(CH3)*": [{"step": "Zr(CH3O)(MeCp)2(CH3)* → Zr(CH3O)(MeCp)2* + CH3*", "values": "as above"}, {"step": "Zr(CH3O)(MeCp)2(CH3)* → Zr(CH3O)(MeCp)2(CH3)(g)", "rev-vdW-DF2": [1.31, 1.31, 7.0, 9.2, 10.7], "r²SCAN+rVV10": [1.42, 1.42, 5.7, 8.2, 9.9], "optB88-vdW": [1.47, 1.47, 5.2, 7.8, 9.5], "RPBE": [-0.22, 0.0, 13.0, 13.1, 13.1], "log10_prefactor": 20.7}, {"step": "Zr(CH3O)(MeCp)2(CH3)* → Zr(CH3O)(MeCp)2(CH2)* + H*", "rev-vdW-DF2": [-0.68, 0.66, 7.1, 8.0, 8.7], "r²SCAN+rVV10": [-0.76, 0.71, 6.5, 7.6, 8.3], "optB88-vdW": [-0.64, 0.72, 6.3, 7.4, 8.2], "RPBE": [-0.36, 0.89, 4.6, 6.0, 7.0], "bonds_at_the_saddle": "C–H 1.53 Å", "log10_prefactor": 13.8}], "Al(C2H5)3*": [{"step": "Al(C2H5)3* → Al(C2H5)* + 2 C2H5*", "note": "In DFT further bonds parted beyond its top. No minimum was found for Al(C2H5)2*, whose pieces stand for it.", "rev-vdW-DF2": [-0.28, 0.05, 12.2, 12.3, 12.4], "r²SCAN+rVV10": [-0.22, 0.02, 12.6, 12.6, 12.6], "optB88-vdW": [-0.3, 0.04, 12.4, 12.4, 12.5], "RPBE": [-0.72, 0.06, 12.2, 12.3, 12.4], "bonds_at_the_saddle": "Al–C 2.21 Å", "log10_prefactor": 12.8}, {"step": "Al(C2H5)3* → Al(C2H5)3(g)", "rev-vdW-DF2": [1.38, 1.38, 4.8, 7.2, 8.9], "r²SCAN+rVV10": [1.54, 1.54, 3.1, 5.8, 7.7], "optB88-vdW": [1.34, 1.34, 5.3, 7.6, 9.2], "RPBE": [0.04, 0.04, 13.0, 13.1, 13.1], "log10_prefactor": 19.4}], "CH3*": [{"step": "CH3* → CH2* + H*", "values": "as above"}, {"step": "CH3* → CH3(g)", "rev-vdW-DF2": [2.19, 2.19, -6.6, -2.8, -0.2], "r²SCAN+rVV10": [2.03, 2.03, -5.0, -1.5, 1.0], "optB88-vdW": [2.19, 2.19, -6.7, -2.8, -0.2], "RPBE": [1.84, 1.84, -3.0, 0.2, 2.4], "log10_prefactor": 16.4}], "(MeCp)*": [{"step": "(MeCp)* → cyclo[C(CH3)CHCCHCH]* + H*", "rev-vdW-DF2": [0.31, 1.25, 1.3, 3.3, 4.7], "r²SCAN+rVV10": [0.33, 1.31, 0.6, 2.7, 4.2], "optB88-vdW": [0.29, 1.35, 0.2, 2.4, 4.0], "RPBE": [0.29, 1.37, 0.0, 2.2, 3.8], "bonds_at_the_saddle": "C–H 1.68 Å", "log10_prefactor": 14.3}, {"step": "(MeCp)* → cyclo[C(CH2)CHCHCHCH]* + H*", "values": "as above"}], "CH3O*": [{"step": "CH3O* → CH3* + O*", "values": "as above"}, {"step": "CH3O* → HCHO* + H*", "rev-vdW-DF2": [0.87, 1.99, -6.6, -3.3, -0.9], "r²SCAN+rVV10": [0.98, 2.09, -7.7, -4.2, -1.7], "optB88-vdW": [0.82, 2.03, -7.1, -3.7, -1.2], "RPBE": [0.85, 2.1, -7.8, -4.3, -1.8], "bonds_at_the_saddle": "C–H 1.74 Å", "log10_prefactor": 14.2}], "C2H5*": [{"step": "C2H5* → C2H4* + H*", "values": "as above"}, {"step": "C2H5* → CH3CH* + H*", "rev-vdW-DF2": [-0.12, 1.24, 0.8, 2.8, 4.3], "r²SCAN+rVV10": [-0.13, 1.25, 0.6, 2.7, 4.1], "optB88-vdW": [-0.12, 1.31, 0.0, 2.2, 3.7], "RPBE": [0.02, 1.38, -0.7, 1.6, 3.2], "bonds_at_the_saddle": "C–H 1.69 Å", "log10_prefactor": 13.7}, {"step": "C2H5* → CH2* + CH3*", "rev-vdW-DF2": [-0.31, 1.77, -4.9, -1.7, 0.5], "r²SCAN+rVV10": [-0.35, 1.83, -5.5, -2.2, 0.1], "optB88-vdW": [-0.35, 1.78, -5.0, -1.8, 0.5], "RPBE": [-0.27, 1.83, -5.5, -2.2, 0.1], "bonds_at_the_saddle": "C–C 2.30 Å", "log10_prefactor": 13.8}]}, "the_precursor_alone": {"about": "One dose and purge of the precursor on the clean face at 400 °C, in rev-vdW-DF2's simulation.", "gases_given_off_less_taken_up_per_nm2": {"H2(g)": 5.3, "Zr(CH3O)(MeCp)2(CH3)(g)": -1.0, "cyclo[C(CH2)CHCHCHCH](g)": 0.027, "CH4(g)": 0.018, "Al(MeCp)(g)": 0.0056}, "left_on_each_nm2": {"O*": 1.0, "Zr(cyclo[C(CH2)CHCHCHCH])*": 1.0, "cyclo[C(CH)CCCHCH]*": 0.92, "C*": 0.45, "cyclo[CCCCHCH]*": 0.33, "Al*": 0.2}, "one_of_its_routes": "Zr(CH3O)(MeCp)2(CH3)(g) → Zr(cyclo[C(CH2)CHCHCHCH])* + cyclo[C(CH)CCCHCH]* + 2/5 cyclo[CCCCHCH]* + 51/10 H2(g) + O*", "steps": [{"step": "Zr(CH3O)(MeCp)2(CH3)(g) → Zr(CH3O)(MeCp)2(CH3)*", "values": "as above"}, {"step": "Zr(CH3O)(MeCp)2(CH3)* → Zr(CH3O)(MeCp)2* + CH3*", "values": "as above"}, {"step": "Zr(CH3O)(MeCp)2* → Zr(CH3O)(MeCp)* + (MeCp)*", "values": "as above"}, {"step": "Zr(CH3O)(MeCp)* → Zr(MeCp)* + CH3O*", "values": "as above"}, {"step": "Zr(MeCp)* → Zr(cyclo[C(CH2)CHCHCHCH])* + H*", "values": "as above"}, {"step": "(MeCp)* → cyclo[C(CH3)CHCCHCH]* + H*", "values": "as above"}, {"step": "cyclo[C(CH3)CHCCHCH]* → cyclo[C(CH2)CHCCHCH]* + H*", "rev-vdW-DF2": [0.25, 1.15, 1.3, 3.1, 4.5], "r²SCAN+rVV10": [0.27, 1.26, 0.1, 2.2, 3.7], "optB88-vdW": [0.3, 1.11, 1.7, 3.5, 4.8], "RPBE": [0.7, 1.28, -0.1, 2.0, 3.5], "bonds_at_the_saddle": "C–H 2.04 Å", "log10_prefactor": 13.3}, {"step": "cyclo[C(CH2)CHCCHCH]* → cyclo[C(CH2)CCCHCH]* + H*", "rev-vdW-DF2": [-0.14, 0.82, 5.6, 6.9, 7.8], "r²SCAN+rVV10": [-0.13, 0.88, 4.9, 6.3, 7.4], "optB88-vdW": [-0.17, 0.82, 5.5, 6.8, 7.8], "RPBE": [-0.08, 0.9, 4.7, 6.1, 7.2], "bonds_at_the_saddle": "C–H 1.73 Å", "log10_prefactor": 14.1}, {"step": "cyclo[C(CH2)CCCHCH]* → cyclo[C(CH)CCCHCH]* + H*", "rev-vdW-DF2": [0.18, 1.34, 0.5, 2.7, 4.3], "r²SCAN+rVV10": [0.19, 1.4, -0.1, 2.2, 3.9], "optB88-vdW": [0.21, 1.44, -0.5, 1.9, 3.6], "RPBE": [0.34, 1.58, -2.0, 0.7, 2.5], "bonds_at_the_saddle": "C–H 1.52 Å", "log10_prefactor": 14.5}, {"step": "CH3O* → CH3* + O*", "values": "as above"}, {"step": "CH3* → CH2* + H*", "times": "2", "values": "as above"}, {"step": "CH2* → CH* + H*", "times": "2", "values": "as above"}, {"step": "2 CH* → C2H2*", "times": "4/5", "values": "as above"}, {"step": "C2H2* → CHC* + H*", "times": "4/5", "values": "as above"}, {"step": "CHC* → C2* + H*", "times": "2/5", "values": "as above"}, {"step": "CHC* + CH* → CHCHC*", "times": "2/5", "rev-vdW-DF2": [-0.54, 0.82, 3.9, 5.4, 6.5], "r²SCAN+rVV10": [-0.48, 0.86, 3.4, 5.1, 6.2], "optB88-vdW": [-0.48, 0.84, 3.6, 5.2, 6.3], "RPBE": [-0.64, 0.81, 3.9, 5.5, 6.5], "bonds_at_the_saddle": "C–C 2.09 Å", "log10_prefactor": 12.6}, {"step": "CHCHC* + C2* → CCHCHCC*", "times": "2/5", "rev-vdW-DF2": [-0.45, 1.0, 1.9, 3.8, 5.1], "r²SCAN+rVV10": [-0.57, 1.06, 1.3, 3.3, 4.7], "optB88-vdW": [-0.47, 1.03, 1.6, 3.5, 4.9], "RPBE": [-0.48, 1.1, 0.9, 2.9, 4.4], "bonds_at_the_saddle": "C–C 2.10 Å", "log10_prefactor": 12.6}, {"step": "CCHCHCC* → cyclo[CCCCHCH]*", "times": "2/5", "rev-vdW-DF2": [-0.28, 0.64, 5.7, 6.8, 7.6], "r²SCAN+rVV10": [-0.16, 0.81, 3.8, 5.3, 6.4], "optB88-vdW": [-0.21, 0.66, 5.5, 6.6, 7.5], "RPBE": [-0.3, 0.59, 6.1, 7.2, 8.0], "bonds_at_the_saddle": "C–C 2.38 Å", "log10_prefactor": 12.4}, {"step": "2 H* → H2*", "times": "51/10", "values": "as above"}, {"step": "H2* → H2(g)", "times": "51/10", "values": "as above"}]}, "by_thermodynamics": {"about": "Each reactant's most favourable overall reaction by itself or with the film, whatever its rate, among the calculated solids and this network's gases, by rev-vdW-DF2's free energy at 300 °C.", "Zr(CH3O)(MeCp)2(CH3)": {"reaction": "54/13 ZrAl3(s) + Zr(CH3O)(MeCp)2(CH3)(g) → 1/3 Al2O3(s) + 2.949 Al4C3(s) + 67/13 ZrC(s) + 10 H2(g)", "electronic energy, and free energy at 200, 300 and 400 °C with each gas at 1 bar, in eV": {"rev-vdW-DF2": [-5.54, -12.14, -13.01, -13.91], "r²SCAN+rVV10": [-6.08, -12.68, -13.55, -14.45], "optB88-vdW": [-7.47, -14.07, -14.94, -15.84], "RPBE": [-0.17, -6.77, -7.64, -8.54]}, "agreement": "The functionals agree on the sign at 300 °C, where they differ by up to 7.30 eV, or 59% of its mean size."}, "Al(C2H5)3": {"reaction": "21/13 ZrAl3(s) + Al(C2H5)3(g) → 19/13 Al4C3(s) + 21/13 ZrC(s) + 15/2 H2(g)", "electronic energy, and free energy at 200, 300 and 400 °C with each gas at 1 bar, in eV": {"rev-vdW-DF2": [-0.18, -4.79, -5.42, -6.08], "r²SCAN+rVV10": [-0.14, -4.76, -5.39, -6.04], "optB88-vdW": [-0.89, -5.51, -6.14, -6.79], "RPBE": [2.31, -2.31, -2.94, -3.59]}, "agreement": "The functionals agree on the sign at 300 °C, where they differ by up to 3.20 eV, or 64% of its mean size."}}, "decomposition_in_the_gas": {"method": "Single points in Gaussian bases in our DFT code, on PBE0-D3(BJ) structures, for the single steps that a search with the learned potential OrbMol-v2 found likeliest. Saddles have transition-state theory's rates, and bonds that break without one a ceiling, from rejoining at every collision. The rates are for 10 Pa of the vapour in 100 Pa of N2, and are forward ones alone, so less is lost where the products rejoin. Surfaces, chains and routes of several steps aren't counted, and can be far faster. Against 5 measured rates of silanes' and aluminium alkyls' eliminations at high pressure, the rates were off by a mean factor of 18.1 in ωB97M-V, 19.8 in PBE0-D3(BJ) and 86.0 in r²SCAN-D4. As free-energy barriers, in ωB97M-V, 8 differences between them of over 0.2 eV (0.68 on average) were 29% off, and 100% had the right sign. So ωB97M-V missed our pass mark (tenfold, with differences under 50% off and 85% right in sign). No transition metal's rate was checked, nor the slowing at low pressure. These rates aren't in the simulation.", "Zr(CH3O)(MeCp)2(CH3)": {"fastest_at_400_°C": "Zr(CH3O)(MeCp)2(CH3) → Zr(HCHO)(MeCp)2 + CH4", "log10 of the calculated channels' forward rate per second at 200, 300 and 400 °C": {"ωB97M-V": [-4.4, -1.5, 0.6], "PBE0-D3(BJ)": [-2.4, 0.2, 2.0], "r²SCAN-D4": [-1.9, 0.6, 2.4], "ωB97M(2)": [-3.8, -0.9, 1.0]}}, "Al(C2H5)3": {"fastest_at_400_°C": "Al(C2H5)3 → AlH(C2H5)2 + C2H4", "log10 of the calculated channels' forward rate per second at 200, 300 and 400 °C": {"ωB97M-V": [-1.5, 1.0, 2.8], "PBE0-D3(BJ)": [-0.8, 1.6, 3.3], "r²SCAN-D4": [0.5, 2.6, 4.2], "ωB97M(2)": [-2.0, 0.6, 2.4], "CCSD(T)": [-1.8, 0.8, 2.6]}}}}, "simulated_growth": {"about": "Simulated every 25 °C. Growth is the metal's atoms a nm² in the last cycle, and counts from 0.15. It's unlimited, as in chemical vapour deposition, if it's over 30 or if a dose of the precursor by itself still deposits over a quarter as much after 200 to 1,900 s of it, on the shared steps, which lack any traps or routes that this cycle's add. That deposit may then still be changing, by tenfold or more. What one reactant deposits otherwise is named at about that share, and etching is a net loss of the metal. Such rates assume an endless supply of gas. Self-limited growth needn't be saturated, since the cycle may clear the residues that stop a reactant by itself. A window is where growth is self-limited, the metal's share of the deposit is within 9 at.% of the film's, the precursor doesn't go on depositing with its residues, and no foreign solid is named. One is named only if it's favoured at the end of every dose (in unlimited growth, of the precursor's), among the elements and the incomplete set of compounds, nearly all binary, that were calculated. The face also has to hold over one atom a nm² of each of its foreign elements, even if only in whole ligands, so a solid may be favoured within a window too. Of several, the one that gains most for each of its atoms is named, though another may be more stable. All four functionals put every checked deposition from a halide, a carbonyl or RuO4 too far uphill, by about half of its enthalpy's mean size, so a lack of growth, or etching, may be false even where they agree.", "doubt": "The precursor's carbon has no sink in the model's main runs, so any that stays shuts the face, and limits the growth by assumption. A lack of deposition by the precursor alone, or a window's upper end, is therefore no sign that it's stable. In the other limit, if its carbon can also become graphite with no barrier, which may be too easy, the precursor alone still stops up to 650 °C in rev-vdW-DF2. Other residues, or fragments that don't reach bare C, can still shut the face, so that is no sign of stability either.", "rev-vdW-DF2": {"outcomes": {"50 to 125 °C": "no growth of ZrAl3, with solid ZrC favoured", "150 to 475 °C": "no growth of ZrAl3, with solid C favoured", "500 °C": "no growth of ZrAl3, with solid C favoured; the co-reactant by itself, from the clean face, goes on depositing its own metal", "525 to 650 °C": "the cycles deposit an excess of the co-reactant's metal, with solid C favoured; the co-reactant by itself, from the clean face, goes on depositing its own metal"}, "°C": [100, 150, 200, 250, 300, 350, 400], "Zr in a cycle": [0, 0, 0, 0, 0, 0, 0], "Al in a cycle": [0, 0, 0, 0, 0, 0, 0], "Zr from the precursor alone, with no sink for its carbon": [0, 0, 0, 0, 0, 0, 0], "Zr from the precursor alone, if its residues can form solids, and its carbon graphite, with no barrier": [0, 0, 0, 0, 0, 0, 0], "still_changing_in_the_last_cycle": "450 to 500 °C", "C left in broken ligands by its first dose": [0.99, 6.4, 12, 13, 14, 14, 14], "at_400_°C_where_the_cycles_give_no_growth": {"left_on_each_nm2": {"Al*": 5.3, "cyclo[CCCCHCH]*": 2.9, "O*": 1.0, "Al(C2H5)*": 1.0}, "most_limiting_step": "The face is still slowly filling with C, of which the doses remove less than they bring."}}, "r²SCAN+rVV10": {"outcomes": {"50 to 225 °C": "no growth of ZrAl3, with solid ZrC favoured", "250 to 500 °C": "no growth of ZrAl3, with solid C favoured", "525 to 550 °C": "no growth of ZrAl3, with solid C favoured; the co-reactant by itself, from the clean face, goes on depositing its own metal", "575 to 650 °C": "the cycles deposit an excess of the co-reactant's metal, with solid C favoured; the co-reactant by itself, from the clean face, goes on depositing its own metal"}, "°C": [100, 150, 200, 250, 300, 350, 400], "Zr in a cycle": [0, 0, 0, 0, 0, 0, 0], "Al in a cycle": [0, 0, 0, 0, 0, 0, 0], "Zr from the precursor alone, with no sink for its carbon": [0, 0, 0, 0, 0, 0, 0], "Zr from the precursor alone, if its residues can form solids, and its carbon graphite, with no barrier": [0, 0, 0, 0, 0, 0, 0], "still_changing_in_the_last_cycle": "225 °C", "C left in broken ligands by its first dose": [0.73, 2.3, 9.3, 11, 15, 14, 14], "at_400_°C_where_the_cycles_give_no_growth": {"left_on_each_nm2": {"Al*": 3.3, "cyclo[CCCCHCH]*": 2.8, "Al(C2H5)*": 2.5, "O*": 1.0}, "most_limiting_step": "Zr(cyclo[C(CH3)CHCCHCH])* → Zr* + cyclo[C(CH3)CHCCHCH]*, in the dose and purge of Al(C2H5)3. Its barrier on the bare face is 2.43 eV. Made ten times faster both ways, it raises the growth a few cycles later from 3e-05 to 0.00028, the most of 27 tried that pile up no residue. Over the last 20 of 200 more cycles the mean growth is 0.00023 with that haste, and 3e-05 without. It makes a bare adatom, which real growth may not need."}}, "optB88-vdW": {"outcomes": {"50 to 150 °C": "no growth of ZrAl3, with solid ZrC favoured", "175 to 400 °C": "no growth of ZrAl3, with solid C favoured", "425 °C": "no growth of ZrAl3, with solid C favoured; the co-reactant by itself, from the clean face, goes on depositing its own metal", "450 to 650 °C": "the cycles deposit an excess of the co-reactant's metal, with solid C favoured; the co-reactant by itself, from the clean face, goes on depositing its own metal"}, "°C": [100, 150, 200, 250, 300, 350, 400], "Zr in a cycle": [0, 0, 0, 0, 0, 0, 0], "Al in a cycle": [0, 0, 0, 0, 0, 0, 0], "Zr from the precursor alone, with no sink for its carbon": [0, 0, 0, 0, 0, 0, 0], "Zr from the precursor alone, if its residues can form solids, and its carbon graphite, with no barrier": [0, 0, 0, 0, 0, 0, 0], "still_changing_in_the_last_cycle": "450 to 475 °C", "C left in broken ligands by its first dose": [0.38, 2.5, 9.0, 12, 15, 15, 14], "at_400_°C_where_the_cycles_give_no_growth": {"left_on_each_nm2": {"Al*": 8.9, "cyclo[CCCCHCH]*": 2.6, "Al(C2H5)*": 2.5, "O*": 1.1}, "most_limiting_step": "Zr(cyclo[C(CH3)CHCCHCH])* → Zr* + cyclo[C(CH3)CHCCHCH]*, in the dose and purge of Al(C2H5)3. Its barrier on the bare face is 2.30 eV. Made ten times faster both ways, it raises the growth a few cycles later from 0.00047 to 0.0034, the most of 5 tried that pile up no residue. Over the last 20 of 200 more cycles the mean growth is 0.0019 with that haste, and 0.00043 without. It makes a bare adatom, which real growth may not need."}}, "RPBE": {"outcomes": {"50 to 125 °C": "no growth of ZrAl3, with solid ZrC favoured", "150 to 225 °C": "no growth of ZrAl3, with solid C favoured", "250 °C": "no growth of ZrAl3, with solid C favoured; the co-reactant by itself, from the clean face, goes on depositing its own metal", "275 °C": "the cycles deposit an excess of the co-reactant's metal, with solid C favoured; the co-reactant by itself, from the clean face, goes on depositing its own metal", "300 to 650 °C": "the cycles deposit an excess of the co-reactant's metal; the co-reactant by itself, from the clean face, goes on depositing its own metal"}, "°C": [100, 150, 200, 250, 300, 350, 400], "Zr in a cycle": [0, 0, 0, 0, 0, 0, 0], "Al in a cycle": [0, 0, 0, 0.78, 3.5, 6.6, 8.3], "Zr from the precursor alone, with no sink for its carbon": [0, 0, 0, 0, 0, 0, 0], "Zr from the precursor alone, if its residues can form solids, and its carbon graphite, with no barrier": [0, 0, 0, 0, 0, 0, 0], "atoms from Al(C2H5)3 alone, in one dose after a long exposure of the clean face": [0, 0, 0, 0.62, 3.4, 6.6, 8.3], "still_changing_in_the_last_cycle": "225 °C", "C left in broken ligands by its first dose": [0, 0, 0, 0, 0, 0, 0], "at_250_°C_where_the_cycles_give_no_growth": {"left_on_each_nm2": {"Al*": 12, "CH2*": 4.6, "Al(C2H5)*": 0.59}}}, "rev-vdW-DF2, if every adsorbate crowds every other": {"50 to 150 °C": "no growth of ZrAl3, with solid ZrC favoured", "175 to 325 °C": "no growth of ZrAl3, with solid C favoured", "350 °C": "no growth of ZrAl3, with solid C favoured; the co-reactant by itself, from the clean face, goes on depositing its own metal", "375 to 575 °C": "the cycles deposit an excess of the co-reactant's metal, with solid C favoured; the co-reactant by itself, from the clean face, goes on depositing its own metal", "600 to 650 °C": "the cycles deposit an excess of the co-reactant's metal, with solid C favoured; the co-reactant by itself, from the clean face, goes on depositing its own metal; the precursor by itself deposits more if its residues can form ZrC"}}, "one_simulated_cycle": {"about": "Cycle 100 of rev-vdW-DF2's simulation at 400 °C, on each nm². Only the largest amounts are given.", "doses": [{"dose": "Zr(CH3O)(MeCp)2(CH3)", "gases_given_off_less_taken_up": {"C2H4(g)": 0.005}, "left_after_its_purge": {"Al*": 5.3, "cyclo[CCCCHCH]*": 2.9, "O*": 1.0, "Al(C2H5)*": 1.0, "Zr(cyclo[C(CH2)CHCHCHCH])*": 0.95, "Zr(cyclo[C(CH3)CHCCHCH])*": 0.062}, "change_in_solids": {}}, {"dose": "Al(C2H5)3", "gases_given_off_less_taken_up": {"C2H4(g)": 0.011, "H2(g)": 0.0066, "Al(C2H5)3(g)": -0.0058}, "left_after_its_purge": {"Al*": 5.3, "cyclo[CCCCHCH]*": 2.9, "O*": 1.0, "Al(C2H5)*": 1.0, "Zr(cyclo[C(CH2)CHCHCHCH])*": 0.95, "Zr(cyclo[C(CH3)CHCCHCH])*": 0.062}, "change_in_solids": {}}], "atoms_still_piling_up_in_each_cycle": {"Al": 0.0052}}, "simulated_window_up_to_400_°C": {"rev-vdW-DF2": "none", "r²SCAN+rVV10": "none", "optB88-vdW": "none", "RPBE": "none", "agreement": "No functional has one.", "rev-vdW-DF2, if every adsorbate crowds every other": "none"}}